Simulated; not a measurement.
{"formula": "Ba2In2Sn3", "space_group": "C2/m", "property": "orbital make-up of the electronic states", "method": {"name": "r²SCAN, with Löwdin's projections of the states", "program": "our DFT code", "known_error": "In our tests on 61 crystals, our DFT code and VASP agreed within 0.05 eV on a centre and 1 point on a share nine times in ten, but another choice of orbitals often changes a share by 10 to 60% of itself, and typically moves a centre by 0.1 eV, or by 0.3 for an early metal's d and 0.7 for a metal's p."}, "notes": ["Our DFT code projects the states on free atoms' orbitals, made orthogonal by Löwdin's method, and our own script averages over energy, so counts and shares are approximate.", "A shell's centre is the mean energy of the middle 80% of its filled states, over all its element's atoms, and its marks are the means around their 10% and 90% points. Its count includes its share of the bonds, so a formally empty shell has one too.", "Energies are from the Fermi level, and states are counted down to −17 eV. A shell may have gaps between its marks, so its centre is a mean and needn't be a level. Weight in a distant band can pull a mark far out, and the centre too.", "Densities of states are of both spins, and are converged to about 5%, except beside narrow peaks and in dips. Those at the Fermi level are averaged over about 0.1 eV, so beside a steep edge they take in its tail.", "The rest of the states lies in shells that aren't named, such as most elements' outer s, or in no orbital, as between the atoms. Most metals' empty p shells aren't projected on, so their neighbours' counts and shares take in part of that weight.", "The empty d shell of Ba is projected on for the shares, and not for the counts.", "The d shell of Ba is wide enough to take in part of the neighbours' states, so its weight at the Fermi level can be too high.", "These states are calculated without spin–orbit coupling, which would split Ba 5p, In 5p and Sn 5p."], "values": {"filled_shells": {"Ba 5p": {"electrons_per_atom": 6.0, "centre_eV": -14.13, "lower_mark_eV": -14.3, "upper_mark_eV": -13.8}, "In 5s": {"electrons_per_atom": 1.4, "centre_eV": -5.2, "lower_mark_eV": -8.4, "upper_mark_eV": -1.7}, "In 5p": {"electrons_per_atom": 2.2, "centre_eV": -2.84, "lower_mark_eV": -8.8, "upper_mark_eV": -0.8}, "Sn 5s": {"electrons_per_atom": 1.5, "centre_eV": -7.18, "lower_mark_eV": -9.2, "upper_mark_eV": -3.1}, "Sn 5p": {"electrons_per_atom": 2.9, "centre_eV": -2.55, "lower_mark_eV": -6.7, "upper_mark_eV": -0.7}}, "states_at_the_fermi_level_per_eV_per_atom": 0.39, "mean_states_per_eV_per_atom_in_ranges_from_the_fermi_level": {"−1.5 to 0 eV": 0.48, "−0.3 to 0 eV": 0.33, "0 to 0.3 eV": 0.45, "0 to 1.5 eV": 0.52}, "shares_at_the_fermi_level_percent": {"Sn 5p": 38, "Ba 5d": 29, "In 5p": 16, "In 5s": 6, "Sn 5s": 6, "the rest": 4}, "states_at_the_fermi_level_per_eV_per_atom_of_its_element": {"Ba 5d": 0.4, "In 5s": 0.089, "In 5p": 0.22, "Sn 5s": 0.051, "Sn 5p": 0.35}}, "structure": {"cell": {"a": 12.438, "b": 4.879, "c": 7.944, "beta": 109.17}, "sites": [["Ba", "4i", 0.3604, 0, 0.2151], ["In", "4i", 0.3376, 0, 0.7388], ["Sn", "2a", 0, 0, 0], ["Sn", "4i", 0.0976, 0, 0.4325]], "relaxed_in": "r²SCAN", "starting_structure": "a calculated one from the Alexandria database"}, "ground_state": {"method": "r²SCAN", "program": "our DFT code", "energy_above_hull_meV_per_atom": 77, "magnetic_order": "none"}, "notes_on_the_results": {"notes": ["Within 1.5 eV of the Fermi level the density of states, per eV and atom and averaged over about 0.1 eV, is highest (0.91) at the lower end of that range. Within 1.5 eV of the Fermi level it is lowest (0.23) at −0.40 eV."]}, "run_times": {"this_property": ["Our DFT code, r²SCAN single point with density of states, 2 runs (7 atoms, 320 k-points, 2,025-point k-mesh for the density of states): 45 s each on 16 vCPUs (AMD EPYC).", "Of these, the runs added for the analysis of the shells (methods run: r²SCAN) used 12 vCPU-minutes.", "Of these, the runs added for the analysis of the Fermi level (methods run: r²SCAN) used 12 vCPU-minutes.", "A calculation may also rest on runs that weren't added for it."]}}